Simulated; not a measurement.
{"formula": "Mg2InGa4", "space_group": "P1", "property": "electric field gradients and quadrupole couplings", "method": {"name": "r²SCAN", "program": "dft", "known_error": "In our tests on 74 crystals, 83 quadrupole couplings of various elements lay typically 10% from the measured ones, and within 25% four times in five, though small ones can be far off."}, "notes": ["The gradients are for atoms at rest. Vzz is the tensor's principal value of largest size. A coupling is the size of eQVzz/h, for the isotope's tabulated quadrupole moment Q (Stone, IAEA, INDC(NDS)-0833, 2021). A site's number counts its element's sites in the structure's order.", "Spin–orbit coupling is left out, which can move the gradients at and beside In. In our tests it moved some heavy elements' by next to nothing, and Bi's in Bi₂Se₃ by over half."], "caution": "Some of these results are doubtful; see the notes after them.", "values": {"sites": {"Mg1": {"Vzz_1e21_V_per_m2": -0.78, "asymmetry": 0.92, "isotope": "25Mg", "quadrupole_coupling_size_MHz": 3.76, "highest_NQR_line_MHz": 1.01}, "Mg2": {"Vzz_1e21_V_per_m2": -0.45, "asymmetry": 0.37, "isotope": "25Mg", "quadrupole_coupling_size_MHz": 2.18, "highest_NQR_line_MHz": 0.636}, "Mg3": {"Vzz_1e21_V_per_m2": -0.88, "asymmetry": 0.72, "isotope": "25Mg", "quadrupole_coupling_size_MHz": 4.25, "highest_NQR_line_MHz": 1.18}, "Mg4": {"Vzz_1e21_V_per_m2": 0.81, "asymmetry": 0.52, "isotope": "25Mg", "quadrupole_coupling_size_MHz": 3.89, "highest_NQR_line_MHz": 1.11}, "In1": {"Vzz_1e21_V_per_m2": -5.62, "asymmetry": 0.88, "isotope": "115In", "quadrupole_coupling_size_MHz": 105, "highest_NQR_line_MHz": 16.3}, "In2": {"Vzz_1e21_V_per_m2": 6.95, "asymmetry": 0.48, "isotope": "115In", "quadrupole_coupling_size_MHz": 130, "highest_NQR_line_MHz": 21.2}, "Ga1": {"Vzz_1e21_V_per_m2": -4.59, "asymmetry": 0.76, "Vzz_axis": "towards a neighbouring Ga", "isotope": "69Ga", "quadrupole_coupling_size_MHz": 19.0, "highest_NQR_line_MHz": 10.4}, "Ga2": {"Vzz_1e21_V_per_m2": 4.79, "asymmetry": 0.19, "Vzz_axis": "at 84° to its shortest bond (to Ga)", "isotope": "69Ga", "quadrupole_coupling_size_MHz": 19.8, "highest_NQR_line_MHz": 9.95}, "Ga3": {"Vzz_1e21_V_per_m2": -3.36, "asymmetry": 0.77, "Vzz_axis": "towards a neighbouring Mg", "isotope": "69Ga", "quadrupole_coupling_size_MHz": 13.9, "highest_NQR_line_MHz": 7.6}, "Ga4": {"Vzz_1e21_V_per_m2": 4.74, "asymmetry": 0.89, "Vzz_axis": "at 46° to its shortest bond (to Ga)", "isotope": "69Ga", "quadrupole_coupling_size_MHz": 19.6, "highest_NQR_line_MHz": 11.0}, "Ga5": {"Vzz_1e21_V_per_m2": -3.48, "asymmetry": 0.74, "Vzz_axis": "towards a neighbouring Ga", "isotope": "69Ga", "quadrupole_coupling_size_MHz": 14.4, "highest_NQR_line_MHz": 7.82}, "Ga6": {"Vzz_1e21_V_per_m2": 3.68, "asymmetry": 0.13, "Vzz_axis": "at 70° to its shortest bond (to Ga)", "isotope": "69Ga", "quadrupole_coupling_size_MHz": 15.2, "highest_NQR_line_MHz": 7.64}, "Ga7": {"Vzz_1e21_V_per_m2": 6.28, "asymmetry": 0.24, "Vzz_axis": "at 71° to its shortest bond (to Ga)", "isotope": "69Ga", "quadrupole_coupling_size_MHz": 26.0, "highest_NQR_line_MHz": 13.1}, "Ga8": {"Vzz_1e21_V_per_m2": -4.08, "asymmetry": 0.89, "Vzz_axis": "at 20° to its shortest bond (to Ga)", "isotope": "69Ga", "quadrupole_coupling_size_MHz": 16.9, "highest_NQR_line_MHz": 9.47}}}, "structure": {"cell": {"a": 5.561, "b": 6.234, "c": 8.445, "alpha": 93.3, "beta": 102.06, "gamma": 98.16}, "sites": [["Mg", "1a", 0, 0, 0], ["Mg", "1a", 0.171, 0.4967, 0.918], ["Mg", "1a", 0.3468, 0.4785, 0.5611], ["Mg", "1a", 0.5083, 0.8274, 0.2511], ["In", "1a", 0.5841, 0.0159, 0.6116], ["In", "1a", 0.8976, 0.6589, 0.6147], ["Ga", "1a", -0.026, 0.6459, 0.223], ["Ga", "1a", 0.0688, 0.0358, 0.3786], ["Ga", "1a", 0.1347, 0.1111, 0.701], ["Ga", "1a", 0.25, 0.3462, 0.2265], ["Ga", "1a", 0.4509, 0.9192, 0.9106], ["Ga", "1a", 0.6826, 0.5985, 0.8969], ["Ga", "1a", 0.6106, 0.2865, 0.0702], ["Ga", "1a", 0.7225, 0.3096, 0.3838]], "relaxed_in": "r²SCAN", "starting_structure": "a calculated one from the Alexandria database"}, "ground_state": {"method": "r²SCAN", "program": "dft", "energy_above_hull_meV_per_atom": 94, "magnetic_order": "none"}, "notes_on_the_results": {"notes": ["By Löwdin's projections, Ga2's p orbital along the axis of Vzz holds 0.70 electrons, and the two across it 0.76 each on average; Ga4's p orbital along the axis of Vzz holds 0.68 electrons, and the two across it 0.96 each on average; Ga7's p orbital along the axis of Vzz holds 0.68 electrons, and the two across it 0.76 each on average. These counts move charge from anions to cations, so they compare only between sites with like neighbours, and to about 0.03 electron. In our tests such counts followed large changes of a gradient, but not always those of about 10%.", "At Mg1, Mg2, Mg3, Mg4, In1 and In2, a coarser mesh of k-points may change the gradient by up to a quarter, or by 0.04 × 10²¹ V/m² where it is small.", "Where the asymmetry is near 1, Vzz's sign and axis say little.", "The remaining notes are on the crystal's structure and ground state.", "The crystal's relaxation moved far from the starting structure."]}, "run_times": {"this_property": ["r²SCAN single point with electric field gradients, 2 runs (14 atoms): 43 s (324 k-points) and 83 s (750 k-points) on 16 vCPUs (AMD EPYC).", "r²SCAN single point (14 atoms, 324 k-points): 52 s on 16 vCPUs (AMD EPYC).", "Together these used 47 vCPU-minutes."]}}